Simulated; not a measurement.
{"formula": "Cr2AlC", "space_group": "R3m", "property": "surface energy and work function", "of": {"face": "(0 1 -1 2)", "terminations": ["Cr, with C at 0.50 Å, Cr at 1.00 Å and Al at 1.33 Å beneath it as cut", "Al, with Cr at 0.33 Å beneath it as cut"]}, "method": {"name": "r²SCAN on a slab", "program": "dft", "known_error": "In our r²SCAN tests on four faces of Fe and Ni, work functions were 0.25 to 1.0 eV too low, and Fe's mean surface energy matched measurement; other magnets' are untested."}, "notes": ["Those differ slightly, which adds to the error of any difference between the runs, and can by itself fail a check.", "The slab was started in the crystal's magnetic order, and no other was tried at the face.", "The surface stress is rough: in our test on one face of a metal, it went from 0.8 to 1.9 N/m with the mesh and the thickness.", "The moments are sizes, for each element's outermost atoms, however deep those lie. Each is within a sphere whose radius is about 0.4 of its atom's shortest bond, so a change in that bond at the face changes the value by that alone.", "The slab's two sides differ, so its energy and stress are their means, and any pair of numbers is in the order of the terminations.", "The slab is bare and stoichiometric. A learned potential (PET-OMat) chose its cut and starting positions, from which r²SCAN relaxed it, with its middle held. A reconstruction may have been missed, and no other thickness was tried.", "The remaining notes are on the crystal's structure and ground state.", "r²SCAN puts the magnetic metals Cr, Fe and Co too low in energy beside many of their compounds, so one that has been made can seem unstable, most of all where that element is among its competing phases.", "r²SCAN can give a metal moments that are too large, or that the real one lacks, and can choose the wrong order."], "caution": "The crystal's structure or ground state is in some doubt; see the notes after the results.", "values": {"mean_surface_energy_J_per_m2": 1.86, "work_function_eV": [4.08, 4.32], "mean_tensile_surface_stress_averaged_over_directions_N_per_m": 0.6, "outer_atoms_move_out_from_slab_middle_A": [{"Cr": -0.13}, {"Al": -0.12}], "moment_within_spheres_of_topmost_atoms_μB": [{"Cr": 2.41}, {"Cr": 2.01}], "their_moment_within_spheres_in_the_crystal_μB": [{"Cr": 1.31}, {"Cr": 1.28}]}, "structure": {"cell": {"a": 2.847, "c": 19.235}, "sites": [["Cr", "3a", 0, 0, 0], ["Cr", "3a", 0, 0, 0.2192], ["Al", "3a", 0, 0, 0.4424], ["C", "3a", 0, 0, 0.6099]], "relaxed_in": "r²SCAN", "starting_structure": "a calculated one from the Alexandria database", "slab": {"atoms": 24, "thickness_A": 14.4, "surface_cell": {"a": 2.84, "b": 6.6, "gamma": 90.0}}}, "ground_state": {"method": "r²SCAN", "program": "dft", "energy_above_hull_meV_per_atom": 18, "magnetic_order": "antiferromagnetic"}, "notes_on_the_results": {"notes": ["The cut breaks 32.0 Cr–Cr (2.77 to 2.85 Å), 10.7 Al–Al (2.85 Å), 10.7 Cr–Al (2.65 to 2.66 Å) and 10.7 Cr–C (2.01 to 2.02 Å) bonds per nm², for the two new faces together.", "The remaining notes are on the crystal's structure and ground state.", "The crystal lies 18 meV per atom above another structure of this formula, one from the Materials Project in space group P6_3/mmc.", "In its magnetic order, a distortion strains the crystal by up to 0.8% and shifts atoms by up to 0.03 Å, which is averaged out in the structure that is given."]}, "run_times": {"this_property": ["The learned potential PET-OMat, first guess at the structure, which DFT may not use (8 atoms): 10 s on 4 vCPUs (AMD EPYC).", "The learned potential PET-OMat, screening and relaxations of candidate slabs, 4 runs (at most 96 atoms): from 54 s (1 face) to 2.6 min (12 faces) on 16 vCPUs, summing to 5.6 min.", "r²SCAN relaxation in a fixed cell, 3 runs (spin-polarised, cell with vacuum): from 42 s (16 atoms, 104 k-points, 7 steps) to 2.5 min (24 atoms, 78 k-points, 5 steps) on 16 vCPUs (AMD EPYC), summing to 5.3 min.", "r²SCAN single point, 5 runs (spin-polarised): from 26 s (16 atoms, 220 k-points, cell with vacuum) to 2.0 min (24 atoms, 180 k-points, cell with vacuum) on 16 vCPUs (AMD EPYC), summing to 4.2 min.", "r²SCAN single point (40 atoms, 90 k-points, spin-polarised, cell with vacuum): 16 min on 16 vCPUs (AMD EPYC).", "Together these used 8.2 vCPU-hours.", "These runs were for 3 cuts of its faces together."]}}